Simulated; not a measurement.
{"formula": "Pd8SbTe2", "space_group": "C2/m", "property": "Mössbauer parameters", "of": {"nucleus": "121Sb"}, "method": {"name": "r²SCAN", "program": "dft", "known_error": "In our tests its isomer shifts missed 16 measured ones by 0.5 mm/s on average, and its quadrupole couplings missed 83 measured ones of various elements, three of them Sb's, by 10% in the median."}, "notes": ["The parameters are for atoms at rest. Velocities are for the γ ray of 37.13 keV. The coupling is eQVzz, for the ground level's tabulated quadrupole moment Q of −543 mb (Stone, IAEA, INDC(NDS)-0833, 2021).", "The isomer shift is against InSb, from the density at the nucleus by a straight line that is fitted to the measured shifts of 16 sites. In our tests that line put InSb itself at +0.47 mm/s, and not at zero. How well it ranks similar crystals hasn't been tested.", "Spin–orbit coupling is left out, which can move the gradients at and beside Sb and Te. In our tests it moved some heavy elements' by next to nothing, and Bi's in Bi₂Se₃ by over half."], "values": {"sites": {"Sb": {"isomer_shift_mm_per_s": 0.95, "quadrupole_coupling_mm_per_s": 2.59, "Vzz_1e21_V_per_m2": -5.91, "asymmetry": 0.78, "Vzz_axis": "towards a neighbouring Pd"}}}, "structure": {"cell": {"a": 15.19, "b": 4.176, "c": 6.263, "beta": 107.67}, "sites": [["Pd", "4i", 0.0856, 0, 0.4472], ["Pd", "4i", 0.1767, 0, 0.9274], ["Pd", "4i", 0.3562, 0, 0.7974], ["Pd", "4i", 0.4644, 0, 0.2533], ["Sb", "2a", 0, 0, 0], ["Te", "4i", 0.3067, 0, 0.3401]], "relaxed_in": "r²SCAN", "starting_structure": "a calculated one from the Alexandria database"}, "ground_state": {"method": "r²SCAN", "program": "dft", "energy_above_hull_meV_per_atom": 32, "magnetic_order": "none"}, "notes_on_the_results": {"notes": ["By Löwdin's projections, Sb's valence shell holds 1.59 s and 3.20 p electrons, of which the p orbital along the axis of Vzz holds 1.07 electrons, and the two across it 1.06 each on average. These counts move charge from anions to cations, so they compare only between sites with like neighbours, and to about 0.03 electron. In our tests an imbalance of under 0.2 electron followed the gradient poorly. In a few test crystals an s electron was worth about −19 mm/s of shift, and a p electron +1."]}, "run_times": {"this_property": ["r²SCAN single point with electric field gradients, 2 runs (11 atoms): 16 s (512 k-points) and 29 s (1,080 k-points) on 16 vCPUs (AMD EPYC).", "r²SCAN single point (11 atoms, 512 k-points): 22 s on 16 vCPUs (AMD EPYC).", "Together these used 18 vCPU-minutes."]}}